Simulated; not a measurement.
{"formula": "FrFePO4·6H2O", "space_group": "Imm2", "property": "effective masses", "method": {"name": "r²SCAN+U without spin–orbit coupling or phonons, as the bare bands' conductivity masses, averaged over each edge's carriers at 300 K", "program": "The DFT code and BoltzTraP2 26.3.1"}, "notes": ["A carrier's mass is the harmonic mean over directions.", "The distance to the next band is the least at one k-point, among the states within 0.1 eV of the edge.", "A density-of-states mass is that of one band with both spins which would hold as many carriers.", "The moments are held in their order, which a real crystal may have lost at 300 K. Another order, even of nearly the same energy, can halve or double a heavy mass.", "Values are capped at 50 mₑ. A heavier mass is only rough, and the interpolation's noise can make it far too light.", "These masses can depend strongly on the U, and with the same U two codes differed by a quarter in one of our tests. Real carriers in such a crystal may hop as small polarons, which are left out.", "Coordinates of k are in the reciprocal axes of the conventional cell.", "The remaining notes are on the crystal's structure and ground state.", "Nearly all the compounds of Fr from which the hull is built are copies of like elements' compounds, so a missing competing phase is likelier than usual.", "In our tests on oxides, the gap in r²SCAN with a U missed measured ones by 0.5 eV on average, and was about as often too wide as too narrow.", "r²SCAN+U can choose the wrong magnetic order, or give one to a crystal that really has none.", "With a U, an order of the d orbitals can distort a crystal far more than it really does."], "caution": "Some of these results are doubtful; see the notes after them.", "values": {"electron_mass_mₑ": 0.48, "electron_masses_by_direction_mₑ": {"along a": 0.47, "along c": 0.47, "along b": 0.48}, "electron_density_of_states_mass_mₑ": 0.31, "effective_density_of_conduction_states_at_300_K_per_cm3": 4.2e+18, "conduction_bottom_at": "Γ", "distance_to_the_next_conduction_band_of_its_spin_eV": 0.4, "distance_to_the_conduction_bottom_of_the_other_spin_eV": 0.08, "hole_mass_mₑ": "over 50", "hole_masses_by_direction_mₑ": {"along b": "over 50", "along a": "over 50", "along c": "over 50"}, "hole_density_of_states_mass_mₑ": 23, "effective_density_of_valence_states_at_300_K_per_cm3": 2.8e+21, "valence_top_at": "zone-boundary point k = (0.5, 0, 0.5)", "distance_to_the_next_valence_band_of_its_spin_eV": 2.01, "distance_to_the_valence_top_of_the_other_spin_eV": 1.52}, "structure": {"cell": {"a": 7.009, "b": 7.206, "c": 10.126}, "sites": [["Fr", "2a", 0, 0, 0], ["Fe", "2b", 0, 0.5, 0.2555], ["H", "4c", 0.3839, 0, 0.4855], ["H", "4d", 0, 0.3841, 0.5156], ["H", "8e", 0.1741, 0.201, 0.6903], ["H", "8e", 0.2132, 0.1824, 0.3071], ["P", "2a", 0, 0, 0.4912], ["O", "2b", 0, 0.5, 0.0411], ["O", "2b", 0, 0.5, 0.4631], ["O", "4c", 0.1799, 0, 0.4025], ["O", "4d", 0, 0.1749, 0.5797], ["O", "8e", 0.2223, 0.3003, 0.2569]], "relaxed_in": "r²SCAN+U (U = 2.5 eV on Fe)", "starting_structure": "a guess, made by putting other elements into another crystal's structure, with its cell estimated from like compounds, by learned potentials and a fit to DFT's volumes"}, "ground_state": {"method": "r²SCAN+U", "program": "dft", "energy_above_hull_meV_per_atom": 0, "magnetic_order": "ferromagnetic", "kind_of_order_is_decided_in_this_method": false}, "notes_on_the_results": {"notes": ["Holes, whose edge lies at the zone-boundary point k = (0.5, 0, 0.5): 310 mₑ along b, 690 along a and 2800 along c, with a harmonic mean of 600. Their density-of-states mass, that of one band with both spins which would hold as many carriers as all their valleys do, is 23.2 mₑ. At the edge's own wavevector, the next band of its spin lies 2.03 eV lower. Among the states within 0.1 eV of the edge, that vertical distance falls to about 2.01 eV. The other spin's edge lies about 1.52 eV lower.", "The remaining notes are on the crystal's structure and ground state.", "The crystal's relaxation began in space group F-43m with 25 atoms in the primitive cell, and didn't keep that symmetry.", "The lowest calculated mixture of competing phases rests on the fitted energy of Fe, with which that metal's compounds are usually off by 0.1 eV for each of its atoms, and seldom by over 0.3. Alloys and other metal-rich compounds of Fe are left out in r²SCAN+U, and one of them might lower the mixture.", "The magnetic order is undecided, since the lowest states are too close to rank with confidence. The spins lie 7.0 Å or more apart and hardly couple, so they would be paramagnetic at all but the lowest temperatures."], "on_the_method": {"known_error": "We have no test on magnets or on bands as narrow as its holes', whose masses depend strongly on the functional and the U, and whose real carriers often hop as small polarons."}}, "run_times": {"this_property": ["r²SCAN+U single point with band energies, 7 runs (25 atoms, 180 k-points, spin-polarised): from 27 s (bands at 1 k-point) to 3.3 min (bands at 320 k-points) on 16 vCPUs, summing to 11 min.", "BoltzTraP2, band interpolation and Boltzmann transport (25 atoms, 3 bands, 172 irreducible k-points): 8 s on 4 vCPUs (AMD EPYC).", "Together these used 2.9 vCPU-hours."]}}